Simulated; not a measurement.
{"material": "amorphous Ga₁O₁.₀₉N₀.₂₇ on InP", "family": "amorphous insulators on silicon, germanium and other cubic channels", "design": {"channel": "InP", "host": "Ga", "guest": null, "share": 0.2, "nitrogen": 0.2}, "what": "band alignment of amorphous Ga₁O₁.₀₉N₀.₂₇ and InP(001), as the mean of 10 stacks", "method": "A stack is periodic, with two abrupt interfaces on InP(001), and has no native oxide, interlayer, hydrogen or fixed charge. Both of the channel's faces end in In. The insulator has just enough extra anions to take the electrons of the faces' cut bonds. The insulator was melted and quenched between the faces by the learned potential PET-MAD, with every mass set to 25 u, under restraints that keep the channel whole, its back bonds free of anions, the anions apart and the film unpolarised. Then r²SCAN relaxed it for up to about eight steps at one k-point, with the channel's inner planes held, and lined up the two sides by the potentials at their atoms. The insulator's edges are medians over 6 cells of the glass alone, which PET-MAD quenched and r²SCAN relaxed. They are from PBE0 with 1/ε∞ of exact exchange, in one snapshot of PET-MAD's zero-point and 300 K vibrations. The channel's edges are HSE06's at r²SCAN's lattice, with the valence edge raised as spin–orbit coupling raises r²SCAN's. The code is our DFT code, but for the channel's lattice and spin–orbit shift and the glass's ε∞, which are VASP's. The optical permittivity is from r²SCAN in VASP.", "check_against_measurements": {"summary": "This method failed its check, against internal photoemission from one group on 12 channels and photoemission from seven groups on silicon. Between channels, a change in the insulator's conduction edge over the channel's valence edge was 0.68 eV off (root mean square), where 0.5 was allowed and predicting no change gives 0.70. A change of insulator was 0.69 eV off for electrons, against 0.64, and 0.87 for holes, against 0.92. Without silica, both were about twice as far off as predicting no change. Against internal photoemission, the conduction edges of insulators other than silica lay 0.5 eV too low on silicon, on average, and 0.5 eV too high on germanium. Barriers for holes were 0.7 eV too high on average, and Al₂O₃'s and HfO₂'s on silicon 0.9 to 2.3 eV too high. Nine of the alloy channels weren't compared, SiGe among them. The channel's gap, which the barrier for electrons subtracts, is unchecked, as are the density, the permittivity and the bonds.", "properties": {}}, "caveats": ["The potential feels no long-range field, and it sets where the ions near the interface end up, and so the interface's dipole. Melting eight pairs again in r²SCAN moved their mean barriers by up to 0.7 eV, and the standard errors leave that out.", "A stack has a gap if r²SCAN gives it over 0.3 eV at its one k-point. The others are averaged in, and the mean is unsound if they are the majority.", "By our own rule, a cell is partly crystallised if its cations' strongest Bragg peak is over half a perfect crystal's. Glassy ones have 0.15 to 0.4 of it, and some lie between.", "The hybrid's gaps of these glasses can miss those of real films by about 2 eV either way. Silica's is 9.9 eV against a measured 8.9 (Afanas'ev and Stesmans, 2000)."], "percent_of_stacks_with_a_gap": 100.0, "channel_gap_ev": 1.329, "values": {"electron_barrier_ev": 0.614, "hole_barrier_ev": 1.69, "insulator_gap_ev": 3.633, "density_g_cm3": 5.069, "optical_permittivity": 3.848}, "standard_errors_of_sampling": {"electron_barrier_ev": 0.089, "hole_barrier_ev": 0.134, "insulator_gap_ev": 0.104, "density_g_cm3": 0.054, "optical_permittivity": 0.033}, "standard_deviation_between_stacks_ev": 0.275, "with_the_glass_edges_from": {"r2scan": {"electron_barrier_ev": -0.038, "hole_barrier_ev": 0.665}, "hse06": {"electron_barrier_ev": 0.309, "hole_barrier_ev": 1.297}, "dielectric_dependent_pbe0_at_rest": {"electron_barrier_ev": 0.682, "hole_barrier_ev": 1.765}}, "partly_crystallised_but_counted_with_the_rest": {"stacks": "0 of 10", "cells_of_the_glass": "0 of 6"}, "definitions": "The barrier for holes is the channel's valence edge less the insulator's, and that for electrons is the insulator's conduction edge less the channel's. By our own rule, the glass's valence edge passes over one filled level for every 20 anions, which in oxides usually puts it 0.2 to 0.7 eV under the highest, and with nitrogen can put it further. Its conduction edge passes over up to as many empty levels that are spread over fewer than ten atoms.", "run_times": ["r²SCAN and HSE06 on the channel's crystal in our DFT code (8 atoms): 28 s on 16 vCPUs (AMD EPYC).", "melt, quench and vibrations of the glass with PET-MAD, 6 runs (130 atoms): 6,587 to 6,992 s each on 4 vCPUs (AMD EPYC).", "r²SCAN relaxation of the glass in our DFT code, 6 runs (130 atoms): 190 to 612 s each on 16 vCPUs (AMD EPYC, Intel Xeon).", "levels of the glass in our DFT code, once with HSE06 and twice with dielectric-dependent PBE0, 6 runs (130 atoms): 542 to 1,882 s each on 16 vCPUs (AMD EPYC, Intel Xeon).", "melt and quench of the insulator on the channel with PET-MAD, 10 runs (276 atoms): 729 to 1,664 s each on 16 vCPUs (AMD EPYC, Intel Xeon).", "r²SCAN relaxation of the stack in our DFT code, 10 runs (276 atoms): 259 to 909 s each on 16 vCPUs (AMD EPYC, Intel Xeon)."]}